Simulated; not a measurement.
{"formula": "GaAl11", "space_group": "P6/mmm", "property": "optical response and colour of a metal", "method": {"name": "r²SCAN", "program": "dft", "known_error": "In our tests on 21 metals, its reflectance near 633 nm missed the measured one by 4 percentage points in the median, but by 19 to 28 in copper, TiN and AuAl₂, and in an earlier test by 38 in VN."}, "notes": ["The spectrum is that of independent particles, without local fields or spin–orbit coupling. The free electrons' damping isn't calculated, but taken as 0.1 eV. The transitions between bands are smeared by 0.1 eV, and their lifetimes, which would smooth peaks and dips, are left out.", "A reflectance is a flat surface's at normal incidence, and the colour is that of its mirror reflection in daylight. They and ε are means over polarisations. The film is free-standing and has that mean ε, and the sunlight is AM1.5G. The sphere is far smaller than the wavelength, and a value for a range is a mean over photon energy.", "The lowest plasmon is taken as the first energy at which ε₁ rises through zero with an ε₂ under 2, or under 5 if that zero is sharp. The strongest peak of energy loss can lie far higher. Over 8 eV ε₁ often grazes zero, so the plasmon can be many eV wide, and another zero could have counted. Its energy hasn't been tested against measurement."], "structure": {"cell": {"a": 9.01, "c": 2.827}, "sites": [["Ga", "1a", 0, 0, 0], ["Al", "2c", "1/3", "2/3", 0], ["Al", "3f", 0.5, 0, 0], ["Al", "6m", 0.1758, 0.3516, 0.5]], "relaxed_in": "r²SCAN", "starting_structure": "a calculated one from the Alexandria database"}, "values": {"unscreened_plasma_energy_of_free_electrons_eV": 9.94, "least_unscreened_plasma_energy_over_polarisations_eV": 9.81, "polarisation_of_plasmon_and_onset": "none, as they are those of the mean ε", "lowest_plasmon_eV": 15.41, "interband_onset_eV": null, "reflectance_percent": {"450 nm": 94, "550 nm": 94, "633 nm": 94, "650 nm": 94}, "permittivity_at_633_nm": {"ε1": -61, "ε2": 15}, "interband_ε2": {"0.5 eV": 338, "0.75 eV": 188, "1 eV": 103, "1.25 eV": 54, "1.5 eV": 30, "2 eV": 13, "3 eV": 3.9, "5 eV": 0.85}, "plasmonic_quality_−ε1/ε2_at_633_nm": 4.0, "colour_CIELAB": {"L*": 98, "a*": 0, "b*": 0, "C*": 0}, "sunlight_absorbed_by_an_opaque_piece_percent": 6, "daylight_through_a_10_nm_film_percent": 8, "width_of_hyperbolic_range_eV": 0.0, "absorption_of_a_small_sphere_in_water_um2_per_um3": {"400 to 700 nm": 1.6, "700 to 1350 nm": 0.42}, "mean_interband_ε2_from_800_to_2500_nm": 124}, "ground_state": {"method": "r²SCAN", "program": "dft", "energy_above_hull_meV_per_atom": 117, "magnetic_order": "none"}, "notes_on_the_results": {"notes": ["The free electrons' plasma energy is 9.94 eV (10.0 across c and 9.8 along c). With the transitions between bands, the lowest plasmon lies at 15.41 eV, where the mean ε₁ rises through zero and ε₂, with the free electrons' part, is 0.05.", "The mean ε₂ of the transitions between bands is already over 1 at 0.3 eV, the lowest energy that is looked at, so no onset is given. But it falls under 1 higher up. Counting only energies below 5 eV, it stays there longest from 4.73 eV, and that stretch lasts up to 18 eV, as far as is looked. A clear window, in which it stays under 1 just above the plasmon, is looked for only where the plasmon lies under 5 eV.", "The absorption of a small sphere of it in water has no strong, clear peak between 0.5 and 5 eV, but rises to 17 μm² per μm³ by 5 eV. The sphere's plasmon needs ε₁ near −3.5 and a small ε₂."]}, "run_times": {"this_property": ["r²SCAN single point with independent-particle optics (12 atoms, 375 k-points, 87 bands, k·p interpolation between the k-points): 2.1 min on 4 vCPUs (Intel Xeon)."]}}